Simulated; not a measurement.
{"formula": "Ta3AuN", "space_group": "Cmcm", "property": "Mössbauer parameters", "of": {"nucleus": "197Au"}, "method": {"name": "r²SCAN", "program": "dft", "known_error": "Those of linear gold(I) were 11 to 38% too small, and those of square-planar gold(III) up to 1.9 mm/s off, most of all where the measured one is near zero."}, "notes": ["Spin–orbit coupling is left out, which can move the gradients at and beside Ta and Au. In our tests it moved some heavy elements' by next to nothing, and Bi's in Bi₂Se₃ by over half.", "The line was fitted to shifts from −1.47 to +2.45 mm/s, so one outside that range may be further off."], "values": {"sites": {"Au": {"isomer_shift_mm_per_s": null, "quadrupole_splitting_mm_per_s": 3.53, "Vzz_1e21_V_per_m2": 32.9, "asymmetry": 0.28, "Vzz_axis": "along a (towards a neighbouring Au)"}}}, "structure": {"cell": {"a": 3.083, "b": 10.954, "c": 8.908}, "sites": [["Ta", "4c", 0, 0.0285, 0.25], ["Ta", "8f", 0, 0.3703, 0.0263], ["Au", "4c", 0, 0.7545, 0.25], ["N", "4a", 0, 0, 0]], "relaxed_in": "r²SCAN", "starting_structure": "a calculated one from the Alexandria database"}, "ground_state": {"method": "r²SCAN", "program": "dft", "energy_above_hull_meV_per_atom": 70, "magnetic_order": "none"}, "notes_on_the_results": {"notes": ["The parameters are for atoms at rest. Velocities are for the γ ray of 77.3 keV. The splitting has the sign of eQVzz, for the ground level's tabulated quadrupole moment Q of +547 mb (Stone, IAEA, INDC(NDS)-0833, 2021).", "At Au the isomer shift comes out as +4.60 mm/s.", "By Löwdin's projections in the DFT code, Au's d orbitals hold 9.44 electrons, and dxy + dx²−y² − (dxz + dyz)/2 − dz² is −0.09, with z along the axis of Vzz. These counts move charge from anions to cations, so they compare only between sites with like neighbours, and to about 0.03 electron. A positive imbalance makes Vzz more positive, but uneven p orbitals, which aren't counted, often outweigh it.", "The isomer shift is against a source in Pt, from the density at the nucleus by a straight line that is fitted to the measured shifts of 12 sites. It misses those by nearly a fifth of their range, so the shift isn't given as a value."]}, "run_times": {"this_property": ["r²SCAN single point with electric field gradients (10 atoms, 2,880 k-points): 4.0 min on 4 vCPUs (Intel Xeon).", "r²SCAN single point with electric field gradients on a coarser k-mesh as a check (10 atoms, 1,500 k-points): 2.4 min on 4 vCPUs (Intel Xeon).", "r²SCAN single point (10 atoms, 648 k-points): 36 s on 4 vCPUs (AMD EPYC).", "Together these used 28 vCPU-minutes."]}}